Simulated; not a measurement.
{"formula": "TmCoSi", "space_group": "Pnma", "property": "magnetic ordering temperature, exchange couplings and magnons", "method": {"name": "r²SCAN linear response, with a classical Monte Carlo", "program": "Our DFT code and UppASD 6.0.2"}, "notes": ["The spins are turned slightly, with all the electrons free to relax, and the energy is mapped on E = −Σ J e·e over pairs of unit vectors, so a positive J favours parallel spins.", "The Curie–Weiss temperature is much rougher than an ordering temperature, and can have the wrong sign where couplings compete.", "A coupling's neighbours are the number of such pairs that an atom of its first site has, on average.", "The remaining notes are on the crystal's structure and ground state.", "A real form can lie above another if it is made at high pressure or temperature. DFT can also misrank two forms, as r²SCAN puts rutile above anatase, and hcp Co above bcc.", "Tm is calculated as trivalent, with its 4f electrons held in the core, so their moment and levels are left out. Its PAW file is pslibrary's, regenerated with an added f projector that was set by agreement with VASP.", "r²SCAN puts the magnetic metals Cr, Fe and Co too low in energy beside many of their compounds, so one that has been made can seem unstable, most of all where that element is among its competing phases.", "r²SCAN can give a metal moments that are too large, or that the real one lacks, and can choose the wrong order."], "caution": "Some of these results are doubtful; see the notes after them.", "values": {"neel_temperature_without_4f_moments_K": 170, "mean_field_temperature_without_4f_moments_K": 256, "curie_weiss_temperature_without_4f_moments_K": -188, "model_keeps_the_order": true, "magnon_bandwidth_meV": 366, "fastest_magnon_speed_km_per_s": 77, "mean_spins_with_what_they_induce_μB": {"Co": 0.7}, "chief_couplings": [{"pair": "Co–Co", "distance_Å": 3.08, "neighbours": 2, "spins": "parallel", "J_meV": 15.9}, {"pair": "Co–Co", "distance_Å": 4.14, "neighbours": 2, "spins": "parallel", "J_meV": -12.3}, {"pair": "Co–Co", "distance_Å": 4.21, "neighbours": 4, "spins": "opposed", "J_meV": -10.0}, {"pair": "Co–Co", "distance_Å": 4.21, "neighbours": 2, "spins": "opposed", "J_meV": -4.0}, {"pair": "Co–Co", "distance_Å": 5.9, "neighbours": 4, "spins": "opposed", "J_meV": -1.7}, {"pair": "Co–Co", "distance_Å": 6.62, "neighbours": 2, "spins": "parallel", "J_meV": 1.2}, {"pair": "Co–Co", "distance_Å": 6.62, "neighbours": 2, "spins": "parallel", "J_meV": 0.3}, {"pair": "Co–Co", "distance_Å": 6.77, "neighbours": 4, "spins": "opposed", "J_meV": -1.0}]}, "structure": {"cell": {"a": 6.755, "b": 4.142, "c": 6.869}, "sites": [["Tm", "4c", 0.0173, 0.25, 0.194], ["Co", "4c", 0.3462, 0.25, 0.9327], ["Si", "4c", 0.1969, 0.25, 0.6035]], "relaxed_in": "r²SCAN", "starting_structure": "a calculated one from the Materials Project"}, "ground_state": {"method": "r²SCAN", "program": "our DFT code", "energy_above_hull_meV_per_atom": 9, "magnetic_order_without_4f_moments": "antiferromagnetic"}, "notes_on_the_results": {"notes": ["The state that began with all its spins parallel has moments of quite other sizes, and lies 23 meV per spin above this order in r²SCAN, which is far less than in the model. So its spins don't follow the model, and none of these values can be relied on.", "In this calculation it is a metal. The 4f spins of Tm are left out, since those electrons are held in the core. So these results are for the other spins alone. In the real crystal the 4f spins couple to those, which can change the order, its temperature and its magnons, most where the other spins' own couplings are weak.", "All of one atom's couplings add up to: Co +66.1 meV. In such a sum each counts as positive where it favours this order. The model fades them out between 12 and 24 Å, and each sum is of the faded ones, though the chief couplings are given whole. In the model, parallel spins lie 57 meV per spin above this order, with the structure held.", "In the model this order is stable against every small turn, so no spiral, canting or other order lies lower.", "Moments this small change their size as they turn, which the model leaves out, so the temperatures may be wrong by a factor of two or more. Couplings that oppose this order cancel 38% of those that favour it. The Monte Carlo's figure is sensitive to errors in that share.", "The magnons are from linear spin-wave theory without anisotropy. The long waves' speed in the slowest direction couldn't be settled. The higher magnons would be broadened by the electrons' spin flips. The model holds these small moments at a fixed size, so its magnons may be far off.", "The response is on a k-mesh of 500 points, with a smearing of 0.1 eV.", "A metal's distant couplings converge slowly. In our test on 142 metals of up to 16 atoms, by the force theorem, a k-mesh 1.5 times as fine, with the couplings faded out by 36 Å, changed the mean-field temperature by a median 1%. It changed those stiffnesses and magnon speeds that we would give as values by a median 3%, and one in ten by over 14%, and it reversed the order's stability against small turns in 9 of the metals.", "The remaining notes are on the crystal's structure and ground state.", "The crystal lies 9 meV per atom above another structure of this formula, one built by analogy with a form of TbCoSi, in space group P4/nmm."]}, "run_times": {"this_property": ["Our DFT code, r²SCAN single point (12 atoms, 72 k-points, spin-polarised, light settings): 16 s on 4 vCPUs (AMD EPYC).", "Our DFT code, r²SCAN single point with exchange couplings (12 atoms, 500 k-points, spin-polarised): 6.5 min on 16 vCPUs (Intel Xeon).", "UppASD, classical Heisenberg Monte Carlo temperature scan with the model's ground state and spin waves (4 spins and 2,396 couplings per cell, supercells of some thousands of spins): 4.4 min on 4 vCPUs (Intel Xeon).", "Together these used 2.0 vCPU-hours."]}}